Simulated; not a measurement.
{"formula": "Ra2CuV2F12", "space_group": "P1", "property": "relaxed structure and formation energy", "method": {"name": "r²SCAN+U (U = 1 eV on V)", "program": "dft", "known_error": "On oxides and halides with a U in our tests, it missed measured formation enthalpies by 0.03 eV per atom and volumes by 1% on average."}, "notes": ["DFT took every step of the relaxation. No distortion of lower symmetry was looked for, except any that an order of spins or orbitals brings, so the crystal may be unstable against one.", "The values with spin–orbit coupling rest on a further run, with no atom moved and the spins started along c. All the others leave it out.", "The hull is built from a list of measured and predicted phases of these elements, in the same method. Most of those were relaxed by a learned potential and then loosely by DFT, which in a few left the potential's cell as it was.", "The energies of the metals with a U, and of O₂, F₂ and Cl₂, each have a shift that is fitted to measured formation enthalpies.", "In our tests on fluorides of Cr and Co, the method favoured the metal's higher valence by about 0.2 eV per metal atom, which bears on the energy above the hull.", "A label such as Ra1 counts that element's sites, in the structure's order.", "The formation energy is relative to bcc Ra, fcc Cu, V's fitted energy and F₂'s fitted energy.", "Our list of phases has no other structure of this formula, so none was compared.", "Nearly all the compounds of Ra from which the hull is built are copies of like elements' compounds, so a missing competing phase is likelier than usual.", "Radium has no stable isotope, so this crystal is radioactive.", "Its gap is called direct or indirect in the zone of the magnetic cell, which is twice as large as the crystal's primitive cell and folds its bands.", "r²SCAN+U can choose the wrong magnetic order, or give one to a crystal that really has none."], "caution": "Some of these results are doubtful; see the notes after them.", "values": {"formation_energy_eV_per_atom": -3.348, "energy_above_hull_meV_per_atom": 0, "band_gap_eV": 1.11, "gap_is_direct": true, "least_direct_gap_eV": 1.11, "density_g_per_cm3": 5.83, "volume_Å3_per_atom": 14.17, "magnetic_order": "antiferromagnetic", "kind_of_order_is_decided_in_this_method": true, "net_moment_μB_per_formula_unit": 0.0, "formation_energy_with_spin_orbit_eV_per_atom": -3.346, "band_gap_with_spin_orbit_eV": 1.1, "dimensions_of_bonding": 3, "is_polar": true, "nearest_neighbours_Å": {"Cu–F": 1.86, "V–F": 1.88, "Ra–F": 2.79}, "neighbours": {"Ra1 and Ra2": "12 F at 2.79 to 3.26 Å [RaF₁₂ anticuboctahedron; 2 more F at 3.82 to 3.88 Å]", "Cu": "6 F at 1.86 to 2.38 Å [CuF₆ octahedron, uneven bonds, angles 76 to 102°]", "V1 and V2": "6 F at 1.88 to 2.03 Å [VF₆ octahedron, angles 83 to 97°]", "F1": "2 V at 1.96 and 2.03 Å (131° apart) and 2 Ra at 3.10 and 3.26 Å", "F2, F3 and F8": "1 V at 1.88 to 1.91 Å and 2 Ra at 2.79 to 2.93 Å", "F4 and F12": "1 Cu at 1.97 to 2.01 Å, 1 V at 1.98 to 2.00 Å (Cu–F–V 102 to 129°) and 2 Ra at 2.91 to 3.22 Å", "F5": "1 V at 1.89 Å, 1 Cu at 2.38 Å (V–F–Cu 93°) and 2 Ra at 2.87 and 2.89 Å", "F6": "1 Cu at 1.88 Å and 3 Ra (2 at 3.00 and 1 at 3.02 Å)", "F7": "2 V at 1.98 and 2.01 Å (131° apart) and 1 Ra at 2.89 Å", "F9": "1 Cu at 1.86 Å and 2 Ra at 2.80 and 2.82 Å", "F10": "1 V at 1.89 Å, 1 Cu at 2.16 Å (V–F–Cu 128°) and 1 Ra at 2.80 Å", "F11": "1 V at 1.90 Å and 3 Ra (1 at 2.95, 1 at 3.01 and 1 at 3.05 Å)"}, "shortest_distances_of_other_pairs_Å": {"Cu–V": 3.12, "V–V": 3.63, "Ra–Cu": 3.71, "Ra–V": 3.75}, "lowest_mixture_of_other_formulas": [{"formula": "RaVF5", "space_group": "P2_12_12_1", "share_of_atoms": 0.824, "formation_energy_eV_per_atom": -3.658, "structure_is_by_analogy": true}, {"formula": "CuF2", "space_group": "P2_1/c", "share_of_atoms": 0.176, "formation_energy_eV_per_atom": -1.847, "structure_is_from": "the Materials Project"}], "energy_above_that_mixture_meV_per_atom": -9}, "structure": {"cell": {"a": 5.369, "b": 7.092, "c": 7.546, "alpha": 64.74, "beta": 70.57, "gamma": 72.73}, "sites": [["Ra", "1a", 0, 0, 0], ["Ra", "1a", 0.4161, 0.5859, 0.5344], ["Cu", "1a", 0.6506, 0.0189, 0.5985], ["V", "1a", 0.2041, 0.295, 0.2708], ["V", "1a", 0.7512, 0.5731, 0.9334], ["F", "1a", 0.0915, 0.409, 0.0063], ["F", "1a", 0.1712, 0.5745, 0.2616], ["F", "1a", 0.2554, 0.0206, 0.2667], ["F", "1a", 0.3052, 0.182, 0.5314], ["F", "1a", 0.4391, 0.7263, 0.8357], ["F", "1a", 0.5387, 0.1315, 0.8035], ["F", "1a", 0.5795, 0.3181, 0.1189], ["F", "1a", 0.6775, 0.697, 0.1262], ["F", "1a", 0.738, 0.8871, 0.4131], ["F", "1a", 0.8405, 0.2919, 0.4104], ["F", "1a", 0.8725, 0.4458, 0.7356], ["F", "1a", 0.9397, 0.8132, 0.7348]], "relaxed_in": "r²SCAN+U (U = 1 eV on V)", "before_relaxation": {"source": "a guess, made by putting other elements into another crystal's structure, with its cell estimated from like compounds, by learned potentials and a fit to DFT's volumes", "space_group": "P1", "cell": {"a": 5.408, "b": 7.05, "c": 7.54, "alpha": 64.68, "beta": 70.19, "gamma": 73.14}, "sites": [["Ra", "1a", 0, 0, 0], ["Ra", "1a", 0.4076, 0.5931, 0.531], ["Cu", "1a", 0.6449, 0.0231, 0.5974], ["V", "1a", 0.1969, 0.2979, 0.2717], ["V", "1a", 0.7484, 0.5731, 0.9312], ["F", "1a", 0.089, 0.4073, 0.0049], ["F", "1a", 0.1784, 0.5861, 0.2551], ["F", "1a", 0.231, 0.0133, 0.2766], ["F", "1a", 0.2945, 0.1883, 0.5346], ["F", "1a", 0.4338, 0.7276, 0.8324], ["F", "1a", 0.5281, 0.1348, 0.8111], ["F", "1a", 0.5788, 0.311, 0.1187], ["F", "1a", 0.6796, 0.7025, 0.1282], ["F", "1a", 0.7233, 0.8877, 0.4063], ["F", "1a", 0.827, 0.3052, 0.4109], ["F", "1a", 0.8763, 0.4419, 0.7286], ["F", "1a", 0.9439, 0.8175, 0.7317]]}}, "notes_on_the_results": {"notes": ["The lowest orders that were compared lie within 1 meV per magnetic atom of each other, so in this method the crystal would order only below about 10 K, if at all, unless other pairs of spins couple more strongly.", "Through its 12 F, each Ra shares faces with 1 Ra, 1 Cu and 1 V, edges with 4 Ra, 1 Cu and 2 V, and corners with 2 Ra, 1 Cu and 4 V. Through its 6 F, Cu shares faces with 2 Ra, edges with 2 Ra and 1 V, and corners with 2 Ra and 2 V. Through its 6 F, V1 shares edges with 2 Ra, and corners with 6 Ra, 2 Cu and 2 V (V–F–V 131°). Through its 6 F, V2 shares faces with 2 Ra, edges with 2 Ra and 1 Cu, and corners with 2 Ra and 2 V (V–F–V 131°).", "The relaxed crystal is itself among the listed phases, one built by analogy with a form of Ba₂CuV₂F₁₂.", "Occupations of the d shells' natural orbitals, out of 1 for each spin, with U = 1 eV on V: V1, majority 0.99, 0.98, 0.23, 0.17, 0.13 and minority 0.19, 0.16, 0.10, 0.07, 0.06; V2, majority 0.99, 0.98, 0.23, 0.17, 0.13 and minority 0.20, 0.16, 0.10, 0.07 × 2.", "The electrons with a U may settle in several states, and this is the lowest that a search found in this cell.", "The crystal has moments on Cu, which has no U, and in our tests on such compounds the gap in r²SCAN+U was typically a third of HSE06's."]}, "run_times": {"relaxation_and_ground_state": ["r²SCAN+U single point, 45 runs (spin-polarised): from 14 s (17 atoms, 48 k-points, light settings) to 8.3 min (34 atoms, 96 k-points) on 16 vCPUs, summing to 72 min.", "r²SCAN+U single point (17 atoms, 45 k-points, light settings): 4.3 min on 4 vCPUs (Intel Xeon).", "r²SCAN+U search for the lowest filling of the orbitals, 2 runs (spin-polarised, light settings): 2.1 min (17 atoms, 12 k-points) and 2.5 min (34 atoms, 6 k-points) on 4 vCPUs (Intel Xeon).", "r²SCAN+U relaxation (17 atoms, 45 k-points, spin-polarised, 9 steps): 2.5 min on 16 vCPUs (AMD EPYC).", "r²SCAN+U single point with band energies, 3 runs (34 atoms, spin-polarised): from 3.9 min (18 k-points, bands at 12 k-points) to 11 min (96 k-points, bands at 107 k-points) on 16 vCPUs (Intel Xeon), summing to 25 min.", "r²SCAN+U+SOC single point with band energies (34 atoms, 18 k-points, bands at 12 k-points): 7.9 min on 16 vCPUs (AMD EPYC).", "Together these used 29 vCPU-hours."]}}